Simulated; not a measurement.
{"material": "Au(111) on Na₂O(111) (antifluorite structure)", "family": "metal films on oxides and halides", "design": {"metal": "Au(111)", "substrate": "Na2O(111)"}, "interface": "Au(111) on Na₂O(111) (antifluorite structure)", "metal_structure": "fcc", "model": "A clean film on a clean face, at 0 K. It is strained to a common cell with at least six of its atoms to a layer, and never to a smaller one or a multiple of that, even where the two lattices match, so it usually meets the face at many different sites. The work of adhesion is the work to part them, or twice the metal's surface energy if that is less. The contact angle follows from it by the Young–Dupré equation.", "method": "r²SCAN+rVV10 with PAW at 450 eV, in the DFT code. The learned potential PET-MAD searched for the face's reconstruction and the film's placing, and DFT relaxed the lowest that it found, with the ceramic's lower half held and the film's outer layers rigid. There is no dipole correction. Each material's crystal and surface energy, and an insulator's band edges, were calculated once beforehand, and aren't among this design's timed runs.", "check_against_measurements": {"summary": "The work of adhesion was compared with published wetting, mostly read at second hand (Harding 1970, Ogino 1973, Li 1992, Gladkikh 2015, and others). Nearly all is of liquid drops, whose works were divided by 0.78, the median ratio of the liquids' measured tensions to the calculated surface energies. On 46 pairs, changes were 0.73 J/m² off, against 0.84 for predicting none, but changes of substrate alone were no better than predicting none, and Fe, Co and Ni on silica came out about 1 J/m² too low. So the least change is supported only for a change of metal. A single contact angle, fitted to all pairs, does better, at 0.60. Pairs that reacted in the laboratory were left out, though some are allowed here, such as Ti on MgO. The angle was not scored, and the height and the barrier are unchecked. Three pairs that were found later, on Y₂O₃ and BaTiO₃, were missed by 0.4 to 0.6 J/m², and leave those figures nearly as they are. Only 16 of the listed crystals were compared, so the rest are unchecked, as are films of Sb, Bi and compounds.", "properties": {"work of adhesion": {"bar": "missed, with an error in a change of 0.73 J/m² where at most 0.45 was allowed, and 73% of signs right where 80% were needed", "least_change_taken_as_resolved": "0.8 J/m²"}}, "failed": {"a work of adhesion's change between two substrates": "an error in a change of 0.68 J/m², against a bar of 0.45 and 0.60 for predicting no change"}}, "work_of_adhesion_J_per_m2": 0.66, "work_to_part_J_per_m2": 0.66, "work_to_part_before_sides_relax_J_per_m2": 0.74, "work_to_part_by_PET_MAD_J_per_m2": 0.46, "given_back_as_sides_relax_J_per_m2": {"film": 0.01, "ceramic": 0.07}, "contact_angle_degrees": 118, "metal_surface_energy_J_per_m2": 1.22, "ceramic_surface_energy_mean_of_both_faces_J_per_m2": 0.49, "first_layer_above_highest_ceramic_atom_angstrom": 2.81, "first_layer_to_nearest_ceramic_atom": {"Au–Na": {"least_angstrom": 2.96, "mean_angstrom": 3.17, "film_atoms": 7, "film_atoms_near_the_least": 5, "near_means_within_angstrom": 0.35}, "Au–O": {"least_angstrom": 3.8, "mean_angstrom": 4.07, "film_atoms": 7, "film_atoms_near_the_least": 4, "near_means_within_angstrom": 0.35}}, "in_the_top_angstrom_of_a_cell_of_the_bare_face": "1 Na and 1 O", "area_angstrom2": 52.0, "film_principal_strains": [0.0099, 0.0099], "angle_as_laid_between_film_shortest_in_plane_bond_and_face_shortest_repeat_degrees": 19.1, "k_mesh": [4, 4, 1], "electron_barrier_with_HSE06_edges_eV": 2.58, "ceramic_HSE06_gap_on_its_mesh_eV": 3.55, "barrier_range_over_the_middle_atoms_eV": 0.09, "barrier_definition": "The bulk's HSE06 conduction edge, lined up on the electrostatic potential at the slab's middle atoms, less the slab's r²SCAN+rVV10 Fermi level. The range is the span of those atoms' line-ups. That span is between single sites of a thin, relaxed slab, and isn't the mean's error. In 173 test designs the innermost atoms alone moved the mean by at most about 0.25 eV.", "bulk_HSE06_and_r2SCAN_edges_seconds_on_16_CPUs": 11, "crystals": ["Na₂O is indexed in Fm-3m, with a = 5.478 Å, as DFT relaxed it. It started from the Crystallography Open Database's entry 1010876, which PET-MAD relaxed first."], "structure_relaxed_by_PET_MAD": {"cell_angstrom": [[7.747, 0.0, 0.0], [3.873, 6.709, 0.0], [0.0, 0.0, 29.126]], "elements": ["Na", "Na", "Na", "Na", "O", "O", "O", "O", "Na", "Na", "Na", "Na", "Na", "Na", "Na", "Na", "O", "O", "O", "O", "Na", "Na", "Na", "Na", "Na", "Na", "Na", "Na", "O", "O", "O", "O", "Na", "Na", "Na", "Na", "Au", "Au", "Au", "Au", "Au", "Au", "Au", "Au", "Au", "Au", "Au", "Au", "Au", "Au", "Au", "Au", "Au", "Au", "Au", "Au", "Au", "Au", "Au", "Au", "Au", "Au", "Au", "Au"], "positions_angstrom": [[3.872, 2.235, 5.5], [5.809, 5.589, 5.5], [7.745, 2.235, 5.5], [9.682, 5.589, 5.5], [1.935, 1.116, 6.307], [3.872, 4.471, 6.307], [5.809, 1.116, 6.307], [7.745, 4.471, 6.307], [11.619, 6.707, 7.095], [9.682, 3.353, 7.095], [7.745, 6.707, 7.095], [5.809, 3.353, 7.095], [1.936, 1.118, 8.681], [3.873, 4.472, 8.681], [5.81, 1.118, 8.681], [7.747, 4.472, 8.681], [0.0, 0.0, 9.472], [1.937, 3.354, 9.472], [3.873, 0.0, 9.472], [5.81, 3.354, 9.472], [3.876, 2.232, 10.303], [5.812, 5.583, 10.301], [7.749, 2.238, 10.302], [9.679, 5.589, 10.301], [11.625, 6.706, 11.904], [9.691, 3.354, 11.921], [7.736, 6.705, 11.928], [5.812, 3.35, 11.93], [3.873, 2.233, 12.642], [5.807, 5.588, 12.642], [7.75, 2.228, 12.634], [9.685, 5.59, 12.632], [1.914, 1.124, 13.619], [3.887, 4.496, 13.615], [5.814, 1.087, 13.594], [7.762, 4.458, 13.632], [11.282, 3.508, 16.47], [8.522, 2.592, 16.409], [13.52, 1.646, 16.504], [10.773, 0.643, 16.461], [11.86, 6.433, 16.408], [16.864, 5.46, 16.412], [14.034, 4.514, 16.432], [12.964, 3.226, 18.888], [10.192, 2.255, 18.87], [7.445, 1.302, 18.874], [12.417, 0.331, 18.879], [13.515, 6.091, 18.87], [10.752, 5.138, 18.861], [15.735, 4.178, 18.85], [14.63, 2.892, 21.259], [11.863, 1.933, 21.259], [9.096, 0.975, 21.259], [6.329, 0.016, 21.259], [15.183, 5.767, 21.259], [12.416, 4.808, 21.259], [9.649, 3.85, 21.259], [11.31, 3.53, 23.626], [8.543, 2.572, 23.626], [13.523, 1.614, 23.626], [10.756, 0.655, 23.626], [11.863, 6.406, 23.626], [16.843, 5.447, 23.626], [14.076, 4.489, 23.626]]}, "structure_relaxed_by_DFT": {"cell_angstrom": [[7.747, 0.0, 0.0], [3.873, 6.709, 0.0], [0.0, 0.0, 29.126]], "elements": ["Na", "Na", "Na", "Na", "O", "O", "O", "O", "Na", "Na", "Na", "Na", "Na", "Na", "Na", "Na", "O", "O", "O", "O", "Na", "Na", "Na", "Na", "Na", "Na", "Na", "Na", "O", "O", "O", "O", "Na", "Na", "Na", "Na", "Au", "Au", "Au", "Au", "Au", "Au", "Au", "Au", "Au", "Au", "Au", "Au", "Au", "Au", "Au", "Au", "Au", "Au", "Au", "Au", "Au", "Au", "Au", "Au", "Au", "Au", "Au", "Au"], "positions_angstrom": [[3.872, 2.235, 5.5], [5.809, 5.589, 5.5], [7.745, 2.235, 5.5], [9.682, 5.589, 5.5], [1.935, 1.116, 6.307], [3.872, 4.471, 6.307], [5.809, 1.116, 6.307], [7.745, 4.471, 6.307], [11.619, 6.707, 7.095], [9.682, 3.353, 7.095], [7.745, 6.707, 7.095], [5.809, 3.353, 7.095], [1.936, 1.118, 8.681], [3.873, 4.472, 8.681], [5.81, 1.118, 8.681], [7.747, 4.472, 8.681], [0.0, 0.0, 9.472], [1.937, 3.354, 9.472], [3.873, 0.0, 9.472], [5.81, 3.354, 9.472], [3.874, 2.236, 10.29], [5.812, 5.588, 10.289], [7.748, 2.24, 10.291], [9.681, 5.59, 10.292], [11.625, 6.71, 11.919], [9.69, 3.355, 11.934], [7.738, 6.708, 11.933], [5.811, 3.353, 11.935], [3.874, 2.236, 12.642], [5.809, 5.59, 12.646], [7.751, 2.235, 12.647], [9.683, 5.591, 12.649], [1.921, 1.124, 13.642], [3.886, 4.497, 13.635], [5.812, 1.096, 13.616], [7.753, 4.465, 13.642], [11.27, 3.523, 16.481], [8.507, 2.597, 16.408], [13.505, 1.654, 16.526], [10.755, 0.657, 16.474], [11.844, 6.435, 16.423], [16.844, 5.472, 16.405], [14.033, 4.521, 16.438], [12.955, 3.231, 18.852], [10.18, 2.258, 18.837], [7.438, 1.304, 18.838], [12.406, 0.332, 18.844], [13.506, 6.092, 18.835], [10.741, 5.143, 18.825], [15.726, 4.18, 18.81], [14.638, 2.883, 21.141], [11.871, 1.924, 21.141], [9.105, 0.966, 21.141], [6.338, 0.007, 21.141], [15.192, 5.758, 21.141], [12.425, 4.8, 21.141], [9.658, 3.841, 21.141], [11.318, 3.522, 23.509], [8.551, 2.563, 23.509], [13.532, 1.605, 23.509], [10.765, 0.646, 23.509], [11.872, 6.397, 23.509], [16.852, 5.438, 23.509], [14.085, 4.48, 23.509]]}, "run_times": ["search of a film's placings with PET-MAD (64 atoms): 32 s on 16 vCPUs (AMD EPYC).", "r²SCAN+rVV10 relaxation of a slab, 5 runs (28 to 64 atoms): 78 to 195 s each on 16 vCPUs (AMD EPYC, Intel Xeon).", "r²SCAN+rVV10 levels of a slab (64 atoms): 129 s on 16 vCPUs (Intel Xeon)."]}